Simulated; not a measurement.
{"series": "Ions by the loss of X from Si(NHMe)X3, in the gas", "what_changes": "the ligand X", "about": "These values are gathered from the members' own records, and the series may have further members that aren't given here. A pair of members is compared in the methods that have both. The methods disagree on it if two put it in opposite orders, each by more than any stated margin, and it's otherwise too close to tell if one is within that margin. Signs are counted likewise. A percentage is null where the mean size is within the margin. Agreement between methods doesn't show that they're right.", "quantities": [{"quantity": "the threshold at 0 K of dissociative attachment, with the electron on what is lost, in eV", "methods_and_checks": ["A threshold is the least energy that an electron has to bring for the parts at rest, with no barrier or resonance calculated, and a negative one means that the step gives out energy. Single points in PySCF, in a triple-zeta basis with diffuse functions (quadruple zeta for CCSD(T)), on ωB97X-D3(BJ) structures, with a shared spin–orbit shift and, unless the value is vertical, zero-point energy. A member may never have been made. Each ion has the lowest form that any start reached. Other isomers weren't searched for, and may lie lower. Thresholds of attachment aren't checked against measurements."], "members": [{"member": "e⁻ + SiH3(NHMe) → SiH2(NHMe) + H⁻ (X = H)", "ωB97M-V": 3.07, "PBE0-D3(BJ)": 3.02, "r²SCAN-D4": 2.92, "B2GP-PLYP-D3(BJ)": 3.22, "CCSD(T)": 3.11}, {"member": "e⁻ + SiMe3(NHMe) → SiMe2(NHMe) + CH3⁻ (X = Me)", "ωB97M-V": 3.91, "PBE0-D3(BJ)": 3.79, "r²SCAN-D4": 3.67, "B2GP-PLYP-D3(BJ)": 3.84, "CCSD(T)": 3.83}, {"member": "e⁻ + SiF3(NHMe) → SiF2(NHMe) + F⁻ (X = F)", "ωB97M-V": 3.7, "PBE0-D3(BJ)": 3.52, "r²SCAN-D4": 3.54, "B2GP-PLYP-D3(BJ)": 3.6, "CCSD(T)": 3.74}, {"member": "e⁻ + SiCl3(NHMe) → SiCl2(NHMe) + Cl⁻ (X = Cl)", "ωB97M-V": 1.25, "PBE0-D3(BJ)": 1.12, "r²SCAN-D4": 1.04, "B2GP-PLYP-D3(BJ)": 1.18, "CCSD(T)": 1.25}], "agreement": {"margin": 0.05, "all methods": {"on_each_member's_sign": {"agree": 4, "disagree": 0}, "on_each_pair's_order": {"agree": 6, "disagree": 0}}, "PBE0-D3(BJ) against ωB97M-V": {"on_each_member's_sign": {"agree": 4, "disagree": 0}, "on_each_pair's_order": {"agree": 6, "disagree": 0}, "mean_difference": -0.12, "mean_absolute_difference_as_percent_of_the_mean_size": 4.0, "mean_absolute_difference_in_changes_between_members_as_percent_of_their_mean_size": 4.6}, "r²SCAN-D4 against ωB97M-V": {"on_each_member's_sign": {"agree": 4, "disagree": 0}, "on_each_pair's_order": {"agree": 6, "disagree": 0}, "mean_difference": -0.19, "mean_absolute_difference_as_percent_of_the_mean_size": 6.4, "mean_absolute_difference_in_changes_between_members_as_percent_of_their_mean_size": 3.7}, "B2GP-PLYP-D3(BJ) against ωB97M-V": {"on_each_member's_sign": {"agree": 4, "disagree": 0}, "on_each_pair's_order": {"agree": 6, "disagree": 0}, "mean_difference": -0.0225, "mean_absolute_difference_as_percent_of_the_mean_size": 3.3, "mean_absolute_difference_in_changes_between_members_as_percent_of_their_mean_size": 8.7}, "CCSD(T) against ωB97M-V": {"on_each_member's_sign": {"agree": 4, "disagree": 0}, "on_each_pair's_order": {"agree": 6, "disagree": 0}, "mean_difference": 0.0, "mean_absolute_difference_as_percent_of_the_mean_size": 1.3, "mean_absolute_difference_in_changes_between_members_as_percent_of_their_mean_size": 4.6}}}, {"quantity": "the threshold at 0 K of dissociative ionisation, in eV", "methods_and_checks": ["A threshold is the least energy that an electron has to bring for the parts at rest, with no barrier or resonance calculated, and a negative one means that the step gives out energy. Single points in PySCF, in a triple-zeta basis with diffuse functions (quadruple zeta for CCSD(T)), on ωB97X-D3(BJ) structures, with a shared spin–orbit shift and, unless the value is vertical, zero-point energy. A member may never have been made. Each ion has the lowest form that any start reached. Other isomers weren't searched for, and may lie lower. The check that follows covers only the members that are marked as within it. On 16 measured thresholds of dissociative ionisation (of halomethanes, three hydrides and three carbonyls), ωB97M-V is off by a mean of 0.25 eV (2.1%), which passes the limit of 3% that was set beforehand, as do its trends."], "members": [{"member": "e⁻ + SiMe3(NHMe) → SiMe2(NHMe)⁺ + CH3 + 2 e⁻ (X = Me)", "ωB97M-V": 9.35, "PBE0-D3(BJ)": 9.29, "r²SCAN-D4": 9.16, "B2GP-PLYP-D3(BJ)": 9.25, "CCSD(T)": 9.41}, {"member": "e⁻ + SiF3(NHMe) → SiF2(NHMe)⁺ + F + 2 e⁻ (X = F)", "ωB97M-V": 14.21, "PBE0-D3(BJ)": 14.12, "r²SCAN-D4": 14.23, "B2GP-PLYP-D3(BJ)": 14.19, "CCSD(T)": 14.32}], "agreement": {"margin": 0.05, "all methods": {"on_each_member's_sign": {"agree": 2, "disagree": 0}, "on_each_pair's_order": {"agree": 1, "disagree": 0}}, "PBE0-D3(BJ) against ωB97M-V": {"on_each_member's_sign": {"agree": 2, "disagree": 0}, "on_each_pair's_order": {"agree": 1, "disagree": 0}, "mean_difference": -0.075, "mean_absolute_difference_as_percent_of_the_mean_size": 0.6, "mean_absolute_difference_in_changes_between_members_as_percent_of_their_mean_size": 0.6}, "r²SCAN-D4 against ωB97M-V": {"on_each_member's_sign": {"agree": 2, "disagree": 0}, "on_each_pair's_order": {"agree": 1, "disagree": 0}, "mean_difference": -0.085, "mean_absolute_difference_as_percent_of_the_mean_size": 0.9, "mean_absolute_difference_in_changes_between_members_as_percent_of_their_mean_size": 4.3}, "B2GP-PLYP-D3(BJ) against ωB97M-V": {"on_each_member's_sign": {"agree": 2, "disagree": 0}, "on_each_pair's_order": {"agree": 1, "disagree": 0}, "mean_difference": -0.06, "mean_absolute_difference_as_percent_of_the_mean_size": 0.5, "mean_absolute_difference_in_changes_between_members_as_percent_of_their_mean_size": 1.6}, "CCSD(T) against ωB97M-V": {"on_each_member's_sign": {"agree": 2, "disagree": 0}, "on_each_pair's_order": {"agree": 1, "disagree": 0}, "mean_difference": 0.085, "mean_absolute_difference_as_percent_of_the_mean_size": 0.7, "mean_absolute_difference_in_changes_between_members_as_percent_of_their_mean_size": 1.0}}}, {"quantity": "the threshold at 0 K of dissociative attachment, with the electron on what remains, in eV", "methods_and_checks": ["A threshold is the least energy that an electron has to bring for the parts at rest, with no barrier or resonance calculated, and a negative one means that the step gives out energy. Single points in PySCF, in a triple-zeta basis with diffuse functions (quadruple zeta for CCSD(T)), on ωB97X-D3(BJ) structures, with a shared spin–orbit shift and, unless the value is vertical, zero-point energy. A member may never have been made. Each ion has the lowest form that any start reached. Other isomers weren't searched for, and may lie lower. Thresholds of attachment aren't checked against measurements."], "members": [{"member": "e⁻ + SiMe3(NHMe) → SiMe2(NHMe)⁻ + CH3 (X = Me)", "ωB97M-V": 3.13, "PBE0-D3(BJ)": 3.11, "r²SCAN-D4": 2.97, "B2GP-PLYP-D3(BJ)": 3.12, "CCSD(T)": 3.06}, {"member": "e⁻ + SiF3(NHMe) → SiF2(NHMe)⁻ + F (X = F)", "ωB97M-V": 5.2, "PBE0-D3(BJ)": 5.16, "r²SCAN-D4": 5.34, "B2GP-PLYP-D3(BJ)": 5.34, "CCSD(T)": 5.35}], "agreement": {"margin": 0.05, "all methods": {"on_each_member's_sign": {"agree": 2, "disagree": 0}, "on_each_pair's_order": {"agree": 1, "disagree": 0}}, "PBE0-D3(BJ) against ωB97M-V": {"on_each_member's_sign": {"agree": 2, "disagree": 0}, "on_each_pair's_order": {"agree": 1, "disagree": 0}, "mean_difference": -0.03, "mean_absolute_difference_as_percent_of_the_mean_size": 0.7, "mean_absolute_difference_in_changes_between_members_as_percent_of_their_mean_size": 1.0}, "r²SCAN-D4 against ωB97M-V": {"on_each_member's_sign": {"agree": 2, "disagree": 0}, "on_each_pair's_order": {"agree": 1, "disagree": 0}, "mean_difference": -0.01, "mean_absolute_difference_as_percent_of_the_mean_size": 3.6, "mean_absolute_difference_in_changes_between_members_as_percent_of_their_mean_size": 14.5}, "B2GP-PLYP-D3(BJ) against ωB97M-V": {"on_each_member's_sign": {"agree": 2, "disagree": 0}, "on_each_pair's_order": {"agree": 1, "disagree": 0}, "mean_difference": 0.065, "mean_absolute_difference_as_percent_of_the_mean_size": 1.8, "mean_absolute_difference_in_changes_between_members_as_percent_of_their_mean_size": 7.2}, "CCSD(T) against ωB97M-V": {"on_each_member's_sign": {"agree": 2, "disagree": 0}, "on_each_pair's_order": {"agree": 1, "disagree": 0}, "mean_difference": 0.04, "mean_absolute_difference_as_percent_of_the_mean_size": 2.6, "mean_absolute_difference_in_changes_between_members_as_percent_of_their_mean_size": 10.6}}}]}